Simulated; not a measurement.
{"formula": "V3PtN", "space_group": "Pmmm", "property": "electric field gradients and quadrupole couplings", "method": {"name": "r²SCAN", "program": "dft", "known_error": "In our tests on 74 crystals, none a known magnet or with a U, 83 quadrupole couplings lay typically 10% from the measured ones, but small ones can be far off, and in four salts with nearly degenerate d orbitals Fe's Mössbauer splittings were mostly 1.6 to 3 times too large."}, "notes": ["The gradients are for atoms at rest. Vzz is the tensor's principal value of largest size. A coupling is the size of eQVzz/h, for the isotope's tabulated quadrupole moment Q (Stone, IAEA, INDC(NDS)-0833, 2021). A site's number counts its element's sites in the structure's order.", "Spin–orbit coupling is left out, which can move the gradients at and beside Pt. In our tests it moved some heavy elements' by next to nothing, and Bi's in Bi₂Se₃ by over half.", "The gradients are those of the magnetic state, whose order, uneven filling of the orbitals or slight distortion can give a site a gradient or an asymmetry that the structure's symmetry forbids. Where it makes a site's atoms differ, the largest is given. An NQR line leaves out the hyperfine field of that order, which would split it.", "The remaining notes are on the crystal's structure and ground state.", "r²SCAN can give a metal moments that are too large, or that the real one lacks, and can choose the wrong order."], "caution": "Some of these results are doubtful; see the notes after them.", "values": {"sites": {"V1": {"Vzz_1e21_V_per_m2": -6.24, "asymmetry": 0.15, "Vzz_axis": "towards a neighbouring N", "isotope": "51V", "quadrupole_coupling_size_MHz": 7.85, "highest_NQR_line_MHz": 1.68}, "V2": {"Vzz_1e21_V_per_m2": 0.9, "asymmetry": 0.18, "Vzz_axis": "at 73° to its shortest bond (to N)", "isotope": "51V", "quadrupole_coupling_size_MHz": 1.13, "highest_NQR_line_MHz": 0.242}, "Pt": {"Vzz_1e21_V_per_m2": null}, "N": {"Vzz_1e21_V_per_m2": -1.37, "asymmetry": 0.73, "isotope": "14N", "quadrupole_coupling_size_MHz": 0.676, "highest_NQR_line_MHz": 0.63}}}, "structure": {"cell": {"a": 2.758, "b": 3.947, "c": 5.55}, "sites": [["V", "1a", 0, 0, 0], ["V", "2t", 0.5, 0.5, 0.2598], ["Pt", "1c", 0, 0, 0.5], ["N", "1e", 0, 0.5, 0]], "relaxed_in": "r²SCAN", "starting_structure": "a calculated one from the Alexandria database"}, "ground_state": {"method": "r²SCAN", "program": "dft", "energy_above_hull_meV_per_atom": 83, "magnetic_order": "antiferromagnetic"}, "notes_on_the_results": {"notes": ["In 10²¹ V/m², Vzz comes out as +8.25 (asymmetry 0.13) at Pt. That isn't given as a value, since it's what is left of large parts that cancel, on which our codes have disagreed.", "By Löwdin's projections, V1's d orbitals hold 3.90 electrons, and dxy + dx²−y² − (dxz + dyz)/2 − dz² is +0.08, with z along the axis of Vzz; V2's d orbitals hold 3.87 electrons, and dxy + dx²−y² − (dxz + dyz)/2 − dz² is −0.09, with z along the axis of Vzz. These counts move charge from anions to cations, so they compare only between sites with like neighbours, and to about 0.03 electron. A positive imbalance makes Vzz more positive, but uneven p orbitals, which aren't counted, often outweigh it.", "At N, a coarser mesh of k-points may change the gradient by up to a quarter, or by 0.04 × 10²¹ V/m² where it is small.", "The remaining notes are on the crystal's structure and ground state.", "The crystal lies 83 meV per atom above another structure of this formula, one built by analogy with a form of Mn₃PtN, in space group Pm-3m.", "In its magnetic order, a distortion strains the crystal by up to 0.6%, which is averaged out in the structure that is given."]}, "run_times": {"this_property": ["r²SCAN single point with electric field gradients, 2 runs (10 atoms, spin-polarised): 2.1 min (1,536 k-points) and 3.7 min (3,312 k-points) on 16 vCPUs (Intel Xeon).", "r²SCAN single point (10 atoms, 800 k-points, spin-polarised): 59 s on 16 vCPUs (Intel Xeon).", "Together these used 1.8 vCPU-hours."]}}